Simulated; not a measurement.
{"step": "CH3C(CH2)CH3* → CH3C(CH)CH3* + H*", "face": "CoAl(110)", "about": "Part of a network of reactions for the thermal atomic layer deposition of CoAl on itself. The slab was cut from the crystal at rev-vdW-DF2's lattice (a = 2.839 Å), and is 6.2 Å thick, with its lowest 50% of atoms held and Al and Co outermost. It's the face that NiAl and RhAl have lowest in rev-vdW-DF2, and its surface energy is 5% above that of CoAl's own lowest, (210), at the middle of the film's range of chemical potentials. In rev-vdW-DF2's tests of this slab with Cl, CO and an adatom, a finer k-mesh than the energies' moved an energy of adsorption by up to 0.02 eV (0.8%), a wider cell (where the site was the same) by 0.006 eV (0.3%), and more held layers by 0.04 eV (1.9%), where the percentages are of those energies' mean size. The clean slab has no moment in rev-vdW-DF2, but r²SCAN+rVV10 has a magnetic state that is 41 meV an atom lower, which isn't used.", "method": "Plane-wave PAW DFT in our DFT code. rev-vdW-DF2 made the structures and vibrations, from starts that learned potentials proposed, and r²SCAN+rVV10, optB88-vdW and RPBE are single points on those structures. optB88-vdW is close kin to rev-vdW-DF2, so their agreement shows little, and RPBE has no dispersion, so it binds large fragments too weakly. A star marks what is adsorbed. Each fragment is alone in its cell on a clean face, where a film that grows is crowded and rough. Energies are electronic, with no zero-point energy unless they say so. The slab is Al32Co32, with its lowest 32 atoms held, in a cell of 0.91 nm² by 25 Å, with a dipole correction. Its k-mesh is 2×2 shifted for structures and 3×3 shifted for energies, which are extrapolated from a Gaussian smearing of 0.2 eV. Each energy had a search for lower electronic states. rev-vdW-DF2's also tested for a magnet, and the other methods have spin only where it found one. Wavenumbers are with the slab held still, so by the reduced mass the stretch of a bond to one of its atoms is too low, by up to about half where that atom is much the lighter. Reactants and products are each at their lowest found, and apart, from runs that aren't among those timed here. Free molecules and solids were relaxed in rev-vdW-DF2 too, in cells and meshes of their own, and each method has one cutoff for them and the slab. Atoms count as bonded within 1.22 times the sum of their covalent radii plus 0.1 Å, and hollows of different stacking aren't told apart.", "search": "The learned potential PET-MAD began 18 scans and 40 guesses with the bonds half made, and refined the lowest, which it also tried at 24 other places. Another learned potential climbed from 32 copies of the lowest tops. DFT tried 2 of the lowest paths, and a lower one may exist. Moves between sites and conformers are taken to be faster than the step. One calculator jumped between all these structures, which is the likely cause of any warning on its trajectory's energy.", "known_errors": ["Against 15 barriers of small molecules on Ru, Rh, Ir and NiAl, derived from measurements (three are those of functionals that match molecular beams, one of them RPBE), the mean absolute error was 0.41 eV (46% of the mean size) in rev-vdW-DF2, 0.50 (55%) in r²SCAN+rVV10, 0.35 (39%) in optB88-vdW and 0.16 (18%) in RPBE. On average rev-vdW-DF2 put the 7 from the gas 0.56 eV (77%) too low, the 5 splittings on the surface 0.29 eV (31%) too low and the 3 recombinations 0.28 eV (22%) too high. In rev-vdW-DF2, 29 differences between them of over 0.2 eV (0.87 on average) were 58% off, and 86% had the right sign. So rev-vdW-DF2 missed our pass mark (0.2 eV and 25%, with differences under 50% off and 85% right in sign). RPBE met it. Trends between faces are barely tested. No measured case had a halogen, a precursor or a large ligand, or was on Mo or a silicide.", "A random 162 steps were searched again on PET-MAD alone, about three times as hard and from another seed. In rev-vdW-DF2 its top was over 0.1 eV lower (about 14% of a typical barrier) in 24, and that much higher in 11. Only 10 of the lower ones were converged saddles that lead to the products, and those were at most 0.5 eV lower.", "As a test of the program alone, VASP made r²SCAN+rVV10 single points on the same structures for 1099 steps of smaller fragments without spin. Its barriers differed from our DFT code's by a mean 0.004 eV (0.6% of their mean size), and by at most 0.03."], "outcome": "The top is a saddle that was converged on DFT's forces, with a negative curvature along its mode. DFT relaxations from its two sides gave the structures before and after it. Those could stop at 0.05 eV/Å, so either may be a shelf and no true minimum.", "top_above_the_reactants_eV": {"rev-vdW-DF2": 0.34, "r²SCAN+rVV10": 0.34, "optB88-vdW": 0.38, "RPBE": 0.38, "range": "0.04 eV, 11% of their mean size (0.04 eV without RPBE)"}, "top_above_the_free_molecule_eV": {"rev-vdW-DF2": -0.88, "r²SCAN+rVV10": -1.13, "optB88-vdW": -0.72, "RPBE": 0.3, "range": "1.43 eV, 189% of their mean size (0.41 eV without RPBE)", "signs": "differ, but only by RPBE's"}, "reaction_energy_eV": {"rev-vdW-DF2": -0.18, "r²SCAN+rVV10": -0.2, "optB88-vdW": -0.15, "RPBE": -0.16, "range": "0.05 eV, 29% of their mean size (0.05 eV without RPBE)", "signs": "agree"}, "rates": {"about": "By transition-state theory, at kT/h over the highest in free energy of the top and the two sides, with no tunnelling, diffusion or count of equivalent paths. Where two fragments meet, a constant is per site, and is to be multiplied by both coverages. The adsorbate's atoms vibrate harmonically on a rigid slab, with imaginary modes and those under 50 cm⁻¹ raised to that, which understates the entropy of what is loosely bound.", "°C": [200, 300, 400], "forward": {"rev-vdW-DF2_zero_point_change_to_the_top_eV": -0.13, "rev-vdW-DF2_prefactor_over_the_top_at_300_°C_per_s": "1.2e+13", "log10_rate_constant_per_s": {"rev-vdW-DF2": [10.8, 11.3, 11.6], "r²SCAN+rVV10": [10.7, 11.2, 11.6], "optB88-vdW": [10.4, 10.9, 11.3], "RPBE": [10.3, 10.9, 11.3], "range": [0.5, 0.4, 0.3], "range_without_RPBE": [0.4, 0.4, 0.3]}}, "backward": {"rev-vdW-DF2_zero_point_change_to_the_top_eV": 0.0, "rev-vdW-DF2_prefactor_over_the_top_at_300_°C_per_s": "8.6e+12", "log10_rate_constant_per_s": {"rev-vdW-DF2": [7.4, 8.4, 9.1], "r²SCAN+rVV10": [7.1, 8.2, 8.9], "optB88-vdW": [7.3, 8.3, 9.0], "RPBE": [7.2, 8.2, 9.0], "range": [0.3, 0.2, 0.2], "range_without_RPBE": [0.3, 0.2, 0.2]}}, "from_the_gas": {"about": "Of an ideal gas that is trapped at every collision, and then either leaves or takes this step, on 15 sites a nm².", "collisions_per_site_and_s_at_10_Pa": [11000.0, 9800.0, 9000.0], "log10_chance_per_collision": {"rev-vdW-DF2": [0.0, 0.0, 0.0], "r²SCAN+rVV10": [0.0, 0.0, 0.0], "optB88-vdW": [0.0, 0.0, 0.0], "RPBE": [-7.0, -6.5, -6.2], "range": [7.0, 6.5, 6.2], "range_without_RPBE": [0.0, 0.0, 0.0]}}}, "in_rev-vdW-DF2": {"apart": {"CH3C(CH2)CH3*": "C to 1 Al and 2 Co; H to 1 Co; C to 1 Co", "CH3C(CH)CH3*": "C to 1 Al and 2 Co; H to 1 Al; C to 1 Co", "H*": "H to 2 Co"}, "along_the_path": {"before": {"eV_against_the_top_on_the_structures_mesh": -0.35, "parting_C1–H3_Å": 1.16, "bonded": "C to 1 Al and 2 Co; H to 1 Co; C to 1 Co"}, "top": {"eV_against_the_top_on_the_structures_mesh": 0.0, "parting_C1–H3_Å": 1.71, "bonded": "C to 1 Al and 2 Co; H to 1 Co; C to 1 Co"}, "after": {"eV_against_the_top_on_the_structures_mesh": -0.42, "parting_C1–H3_Å": 2.81, "bonded": "C to 1 Al and 2 Co; H to 1 Al; H to 2 Co; C to 1 Co"}}, "at_the_top": {"bonds_to_the_slab_Å": {"C1–Co(s)": [1.97, 2.01], "C1–Al(s)": [2.19], "H3–Co(s)": [1.51], "C4–Co(s)": [2.12]}, "own_bonds_Å": {"C1–C4": 1.45, "C4–C5": 1.52, "C4–C9": 1.52}, "bader_charge_e": -0.76, "bader_charges_e": {"C1": -0.57, "C4": -0.08, "C5": 0.01, "C9": 0.02}, "work_function_eV": {"clean": 5.0, "with_it": 4.29}, "d_band_centre_of_the_bonded_atoms_when_clean_eV": -0.72, "largest_move_of_a_slab_atom_Å": 0.24, "wavenumbers_cm-1": "695i 83 127 156 223 229 261 278 345 377 443 497 577 792 882 920 959 1005 1035 1103 1219 1288 1346 1366 1393 1420 1428 1448 1876 2687 2882 2899 2926 2970 2982 3001", "structure_Å": "C1 0.00 0.00 1.37; H2 0.74 -0.68 1.88; H3 -1.50 -0.83 1.45; C4 -0.06 1.26 2.08; C5 -1.34 1.77 2.70; H6 -1.38 2.87 2.75; H7 -1.41 1.38 3.73; H8 -2.26 1.43 2.19; C9 1.12 1.59 2.98; H10 0.92 1.24 4.01; H11 1.29 2.68 3.03; H12 2.05 1.12 2.64; Al(s) 1.37 -0.86 -0.10; Co(s) -1.18 -0.73 -0.02; Co(s) 0.36 1.43 0.01"}}, "notes": ["No barrier was sought between the gas and its adsorbed state."], "run_times": ["a search for a fragment's poses with the learned potential PET-MAD (76 atoms): 293 s on 16 vCPUs (AMD EPYC).", "a search for a step's saddles with the learned potential PET-MAD (76 atoms): 365 s on 16 vCPUs (AMD EPYC).", "rev-vdW-DF2 search for a saddle and its ends in our DFT code, with the learned potential PET-MAD choosing the steps (76 atoms): 535 s on 16 vCPUs (AMD EPYC).", "rev-vdW-DF2 relaxation of a slab in our DFT code (64 atoms): 17 s on 16 vCPUs (AMD EPYC).", "rev-vdW-DF2 single point on a slab in our DFT code, with a search for lower electronic states, 3 runs (64 to 76 atoms): 11 to 422 s each on 16 vCPUs (AMD EPYC).", "r²SCAN+rVV10 single point on a slab in our DFT code, with a search for lower electronic states, 2 runs (64 to 76 atoms): 66 to 94 s each on 16 vCPUs (AMD EPYC).", "optB88-vdW single point on a slab in our DFT code, with a search for lower electronic states, 2 runs (64 to 76 atoms): 23 to 34 s each on 16 vCPUs (AMD EPYC).", "RPBE single point on a slab in our DFT code, with a search for lower electronic states, 2 runs (64 to 76 atoms): 17 to 18 s each on 16 vCPUs (AMD EPYC).", "searches for saddles and their ends with a learned potential, and not DFT (76 atoms): 25 s on one shared H100.", "rev-vdW-DF2 force constants of an adsorbate by finite differences in our DFT code, 2 runs (76 atoms): 354 to 366 s each on 16 vCPUs (AMD EPYC)."]}